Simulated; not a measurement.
{"formula": "KCr(C2O4)2·2H2O", "space_group": "C2/m", "property": "relaxed structure and formation energy", "method": {"name": "r²SCAN+U (U = 1 eV on Cr)", "program": "dft", "known_error": "On oxides and halides with a U in our tests, it missed measured formation enthalpies by 0.03 eV per atom and volumes by 1% on average. Its competing phases and elements may have used one too. Put on one zero, their energies agreed within 0.13 meV per atom in nine of ten, but about one magnetic run in fifty ended in another state."}, "notes": ["The hull is built from a list of measured and predicted phases of these elements, in the same method. Most of those were relaxed by a learned potential and then loosely by DFT, which in a few left the potential's cell as it was.", "The energies of the metals with a U, and of O₂, F₂ and Cl₂, each have a shift that is fitted to measured formation enthalpies.", "The formation energy leaves out zero-point energy, which matters with so much hydrogen.", "A label such as O1 counts that element's sites, in the structure's order.", "The formation energy is relative to bcc K, Cr's fitted energy, H₂ molecules, graphite and O₂'s fitted energy.", "Our list of phases has no other structure of this formula, so none was compared.", "In our tests on oxides, the gap in r²SCAN with a U missed measured ones by 0.5 eV on average, and was about as often too wide as too narrow.", "r²SCAN+U can choose the wrong magnetic order, or give one to a crystal that really has none."], "caution": "Some of these results are doubtful; see the notes after them.", "structure": {"cell": {"a": 6.593, "b": 7.164, "c": 9.932, "beta": 91.36}, "sites": [["K", "2a", 0, 0, 0], ["Cr", "2d", 0, 0.5, 0.5], ["H", "8j", 0.1503, 0.1129, 0.4013], ["C", "8j", 0.1298, 0.3915, 0.2466], ["O", "4i", 0.2085, 0, 0.4449], ["O", "8j", 0.0624, 0.3194, 0.3574], ["O", "8j", 0.1907, 0.3032, 0.1512]], "relaxed_in": "r²SCAN+U (U = 1 eV on Cr)", "before_relaxation": {"source": "a measured one from the Crystallography Open Database", "space_group": "C2/m", "cell": {"a": 6.601, "b": 7.258, "c": 9.854, "beta": 92.23}, "sites": [["K", "2a", 0, 0, 0], ["Cr", "2d", 0, 0.5, 0.5], ["H", "8j", 0.166, 0.085, 0.4], ["C", "8j", 0.1285, 0.3925, 0.2473], ["O", "4i", 0.2115, 0, 0.4385], ["O", "8j", 0.0638, 0.3215, 0.359], ["O", "8j", 0.1862, 0.307, 0.1521]]}}, "values": {"formation_energy_eV_per_atom": -1.456, "energy_above_hull_meV_per_atom": 54, "band_gap_eV": 3.59, "gap_is_direct": false, "least_direct_gap_eV": 3.71, "density_g_per_cm3": 2.15, "volume_Å3_per_atom": 11.72, "magnetic_order": "ferromagnetic", "kind_of_order_is_decided_in_this_method": false, "net_moment_μB_per_formula_unit": 3.0, "dimensions_of_bonding": 3, "is_polar": false, "nearest_neighbours_Å": {"H–O": 0.99, "C–O": 1.22, "Cr–O": 1.97, "K–O": 2.91}, "neighbours": {"K": "8 O (4 at 2.91 and 4 at 2.92 Å)", "Cr": "6 O (4 at 1.97 and 2 at 1.99 Å) [CrO₆ octahedron, angles 82 to 98°]", "H": "1 O at 0.99 Å, facing 1 O at 1.64 Å (O–H···O 169°)", "C": "2 O at 1.22 and 1.30 Å (125° apart) and 1 C at 1.55 Å", "O1": "2 H at 0.99 Å (110° apart) and 1 Cr at 1.99 Å", "O2": "1 C at 1.30 Å and 1 Cr at 1.97 Å (C–O–Cr 115°)", "O3": "1 C at 1.22 Å and 2 K at 2.91 and 2.92 Å"}, "lowest_mixture_of_other_formulas": [{"formula": "KCr(CO3)2", "space_group": "R-3", "share_of_atoms": 0.5, "formation_energy_eV_per_atom": -1.924, "structure_is_from": "Alexandria"}, {"formula": "H2O", "space_group": "Cmc2_1", "share_of_atoms": 0.3, "formation_energy_eV_per_atom": -1.094, "structure_is_from": "the Materials Project"}, {"formula": "CO2", "space_group": "Pa-3", "share_of_atoms": 0.15, "formation_energy_eV_per_atom": -1.463, "structure_is_from": "the Materials Project"}, {"formula": "C", "share_of_atoms": 0.05}], "energy_above_that_mixture_meV_per_atom": 54}, "measured": ["Measured at 298 K: a = 6.601 Å, b = 7.258 Å, c = 9.854 Å and β = 92.23° (Bélombé et al., Acta Crystallographica E, 2006; COD 2209158). The relaxed volume is 0.6% smaller. In the measured cell, the relaxed fractional coordinates put every atom but H within 0.07 Å of its measured place, and every H within 0.23 Å. A measured place of H is often rough, above all where it was found with X-rays, which hardly see H and put it too near the atom that it is bonded to.", "Measured: volume 11.79 Å³/atom (298 K, diffraction)."], "notes_on_the_results": {"notes": ["DFT reaches this structure both by itself and after a learned potential has taken the relaxation's first steps. No distortion of lower symmetry was looked for, except any that an order of spins or orbitals brings, so the crystal may be unstable against one.", "Another state ties with parallel spins, which are shown by convention.", "The lowest orders that were compared lie within 1 meV per magnetic atom of each other, so in this method the crystal would order only below about 10 K, if at all, unless other pairs of spins couple more strongly.", "The relaxed crystal is itself among the listed phases, one from the Materials Project, and the Materials Project or the COD lists a sample in its space group.", "The magnetic order is undecided, since the lowest states are too close to rank with confidence.", "The gap depends on the order: in r²SCAN+U and on the same k-points, another state, with opposed spins and no net moment, has a gap that is 0.08 eV wider.", "Occupations of the d shells' natural orbitals, out of 1 for each spin, with U = 1 eV on Cr: Cr, majority 0.98 × 2, 0.97, 0.31, 0.28 and minority 0.24, 0.23, 0.09, 0.06 × 2.", "The band gap runs from the top of the valence bands at the zone-boundary point k = (0.5, 0.5, 0) in the majority spin to the bottom of the conduction bands at a point near k = (0.14, 0, −0.25) in the other. The least direct gap within one spin lies at a point near k = (0.08, 1, −0.41). Here k is in the reciprocal axes of the conventional cell."]}, "run_times": {"relaxation_and_ground_state": ["r²SCAN+U single point, 8 runs (20 atoms): from 12 s (48 k-points, light settings) to 21 s (48 k-points, spin-polarised) on 4 vCPUs (AMD EPYC), summing to 2.3 min.", "r²SCAN+U single point, 9 runs (spin-polarised): from 7 s (40 atoms, 24 k-points, light settings) to 25 s (40 atoms, 90 k-points) on 16 vCPUs (AMD EPYC), summing to 1.9 min.", "r²SCAN+U relaxation, 2 runs (20 atoms, spin-polarised, 8 steps): 14 s (30 k-points) and 16 s (48 k-points) on 16 vCPUs (AMD EPYC).", "r²SCAN+U single point with band energies, 3 runs (20 atoms, 180 k-points, spin-polarised): from 13 s (bands at 44 k-points) to 27 s (bands at 108 k-points) on 16 vCPUs (AMD EPYC), summing to 58 s.", "Together these used 63 vCPU-minutes."]}}